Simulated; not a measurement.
{"formula": "PbGdAuTe3", "space_group": "Cmcm", "property": "Mössbauer parameters", "of": {"nucleus": "197Au"}, "method": {"name": "r²SCAN+rVV10", "program": "dft", "known_error": "Those of linear gold(I) were 11 to 38% too small, and those of square-planar gold(III) up to 1.9 mm/s off, most of all where the measured one is near zero. These runs use the DFT code's usual PAW data, as the ground state did."}, "notes": ["The hyperfine field rests on the calculated magnetic order, leaves out its orbital and dipolar parts, which can be as large, and isn't given as a value. It has hardly been tested at this nucleus, and may be several times off.", "Spin–orbit coupling is left out, which can move the gradients at and beside Pb, Gd, Au and Te. In our tests it moved some heavy elements' by next to nothing, and Bi's in Bi₂Se₃ by over half.", "The gradients are those of the magnetic state, whose order, uneven filling of the orbitals or slight distortion can give a site a gradient or an asymmetry that the structure's symmetry forbids.", "The remaining notes are on the crystal's structure and ground state.", "Without spin–orbit coupling, the gap in r²SCAN+rVV10 of a compound of Pb, Bi or Po can be far wider than the real one, as it is in PbTe and Bi₂Te₃.", "With spin–orbit coupling a gap in r²SCAN+rVV10 is usually too narrow, so it needn't be nearer the real one than the gap without.", "r²SCAN+rVV10 can choose the wrong magnetic order, or give one to a crystal that really has none."], "caution": "The crystal's structure or ground state is in some doubt; see the notes after the results.", "structure": {"cell": {"a": 4.306, "b": 14.718, "c": 11.225}, "sites": [["Pb", "4c", 0, 0.2276, 0.25], ["Gd", "4a", 0, 0, 0], ["Au", "4c", 0, 0.5303, 0.25], ["Te", "4c", 0, 0.9073, 0.25], ["Te", "8f", 0, 0.353, 0.5568]], "relaxed_in": "r²SCAN+rVV10", "starting_structure": "a calculated one from the Open Quantum Materials Database"}, "values": {"sites": {"Au": {"isomer_shift_mm_per_s": null, "quadrupole_splitting_mm_per_s": 0.68, "Vzz_1e21_V_per_m2": 5.85, "asymmetry": 0.75, "Vzz_axis": "along a", "contact_hyperfine_field_T": null}}}, "ground_state": {"method": "r²SCAN+rVV10", "program": "dft", "energy_above_hull_meV_per_atom": 34, "magnetic_order": "antiferromagnetic", "kind_of_order_is_decided_in_this_method": false}, "notes_on_the_results": {"notes": ["The parameters are for atoms at rest. Velocities are for the γ ray of 77.3 keV. The splitting has the sign of eQVzz, for the ground level's tabulated quadrupole moment Q of +547 mb (Stone, IAEA, INDC(NDS)-0833, 2021).", "At Au the isomer shift comes out as −0.06 mm/s.", "At Au the calculation gives a contact hyperfine field of size 9.1 T.", "By Löwdin's projections in the DFT code, Au's d orbitals hold 9.74 electrons, and dxy + dx²−y² − (dxz + dyz)/2 − dz² is −0.01, with z along the axis of Vzz. These counts move charge from anions to cations, so they compare only between sites with like neighbours, and to about 0.03 electron. A positive imbalance makes Vzz more positive, but uneven p orbitals, which aren't counted, often outweigh it.", "The isomer shift is against a source in Pt, from the density at the nucleus by a straight line that is fitted to the measured shifts of 12 sites. It misses those by nearly a fifth of their range, so the shift isn't given as a value.", "The remaining notes are on the crystal's structure and ground state.", "The magnetic order is undecided, since the lowest states are too close to rank with confidence.", "The gap depends on the order: in r²SCAN+rVV10 and on the same k-points, another state, with a net moment of 7.0 μB per formula unit, has a gap that is 0.11 eV narrower."]}, "run_times": {"this_property": ["r²SCAN+rVV10 single point with electric field gradients (24 atoms, 60 k-points, spin-polarised): 44 s on 16 vCPUs (Intel Xeon).", "r²SCAN+rVV10 single point (24 atoms, 60 k-points, spin-polarised): 3.5 min on 16 vCPUs (Intel Xeon).", "Together these used 67 vCPU-minutes."]}}